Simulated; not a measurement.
{"formula": "LaIrGa2Al4", "space_group": "P4/mmm", "property": "electric field gradients and quadrupole couplings", "method": {"name": "r²SCAN", "program": "dft", "known_error": "These runs use's own PAW data, which differ from the ground state's."}, "notes": ["The gradients are for atoms at rest. Vzz is the tensor's principal value of largest size. A coupling is the size of eQVzz/h, for the isotope's tabulated quadrupole moment Q (Stone, IAEA, INDC(NDS)-0833, 2021).", "Spin–orbit coupling is left out, which can move the gradients at and beside Ir. In our tests it moved some heavy elements' by next to nothing, and Bi's in Bi₂Se₃ by over half."], "caution": "Some of these results are doubtful; see the notes after them.", "structure": {"cell": {"a": 4.259, "c": 8.279}, "sites": [["La", "1a", 0, 0, 0], ["Ir", "1b", 0, 0, 0.5], ["Ga", "2h", 0.5, 0.5, 0.1472], ["Al", "4i", 0, 0.5, 0.3353]], "relaxed_in": "r²SCAN", "starting_structure": "a guess, made by putting other elements into another crystal's structure, and relaxing or resizing it with learned potentials"}, "values": {"sites": {"La": {"Vzz_1e21_V_per_m2": 9.64, "asymmetry": 0.0, "isotope": "139La", "quadrupole_coupling_size_MHz": 48.0, "highest_NQR_line_MHz": 10.3}, "Ir": {"Vzz_1e21_V_per_m2": 7.52, "asymmetry": 0.0, "Vzz_axis": "along c", "isotope": "191Ir", "quadrupole_coupling_size_MHz": 148, "highest_NQR_line_MHz": 74.2}, "Ga": {"Vzz_1e21_V_per_m2": -0.95, "asymmetry": 0.0, "isotope": "69Ga", "quadrupole_coupling_size_MHz": 3.91, "highest_NQR_line_MHz": 1.95}, "Al": {"Vzz_1e21_V_per_m2": 2.78, "asymmetry": 0.44, "isotope": "27Al", "quadrupole_coupling_size_MHz": 9.87, "highest_NQR_line_MHz": 2.86}}}, "ground_state": {"method": "r²SCAN", "program": "dft", "energy_above_hull_meV_per_atom": 0, "magnetic_order": "none"}, "notes_on_the_results": {"notes": ["By Löwdin's projections in the DFT code, Ir's d orbitals hold 8.31 electrons, and dxy + dx²−y² − (dxz + dyz)/2 − dz² is 0.00, with z along the axis of Vzz. These counts move charge from anions to cations, so they compare only between sites with like neighbours, and to about 0.03 electron. A positive imbalance makes Vzz more positive, but uneven p orbitals, which aren't counted, often outweigh it.", "The gradient at Ir is less sure than the known error says.", "At La, Ga and Al, a coarser mesh of k-points may change the gradient by up to a quarter, or by 0.04 × 10²¹ V/m² where it is small."]}, "run_times": {"this_property": ["r²SCAN single point with electric field gradients (8 atoms, 2,700 k-points): 31 s on 4 vCPUs (Intel Xeon).", "r²SCAN single point with electric field gradients on a coarser k-mesh as a check (8 atoms, 1,210 k-points): 29 s on 4 vCPUs (Intel Xeon).", "r²SCAN single point (8 atoms, 576 k-points): 16 s on 4 vCPUs (AMD EPYC).", "Together these used 5.1 vCPU-minutes."]}}